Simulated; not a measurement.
{"formula": "BaPtAl3", "space_group": "I4mm", "property": "relaxed structure and formation energy", "method": {"name": "r²SCAN", "program": "dft", "known_error": "On alloys and other crystals with few anions or none in our tests, it missed measured formation enthalpies by 0.05 eV per atom and volumes by 1.5% on average. Its competing phases and elements may have used any of our builds. Put on one zero, their energies agreed within 0.13 meV per atom in nine of ten, but about one magnetic run in fifty ended in another state."}, "notes": ["A learned potential took the relaxation's first steps, and DFT finished it. No distortion of lower symmetry was looked for, except any that an order of spins or orbitals brings, so the crystal may be unstable against one.", "The values with spin–orbit coupling rest on a further run, with no atom moved. All the others leave it out.", "The hull is built from a list of measured and predicted phases of these elements, in the same method. Most of those were relaxed by a learned potential and then loosely by DFT, which in a few left the potential's cell as it was.", "In our tests the cohesive energies of 22 transition metals missed by 0.4 eV per atom on average, and a compound carries its elements' errors in proportion.", "The states at the Fermi level are averaged over about 0.1 eV.", "A label such as Al1 counts that element's sites, in the structure's order.", "The formation energy is relative to bcc Ba, fcc Pt and fcc Al.", "Our list of phases has no other structure of this formula, so none was compared."], "structure": {"cell": {"a": 4.485, "c": 11.039}, "sites": [["Ba", "2a", 0, 0, 0], ["Pt", "2a", 0, 0, 0.3664], ["Al", "2a", 0, 0, 0.6021], ["Al", "4b", 0, 0.5, 0.2534]], "relaxed_in": "r²SCAN", "before_relaxation": {"source": "a calculated one from the Open Quantum Materials Database", "space_group": "I4mm", "cell": {"a": 4.532, "c": 10.952}, "sites": [["Ba", "2a", 0, 0, 0], ["Pt", "2a", 0, 0, 0.3644], ["Al", "2a", 0, 0, 0.6], ["Al", "4b", 0, 0.5, 0.2523]]}}, "values": {"formation_energy_eV_per_atom": -0.653, "energy_above_hull_meV_per_atom": 98, "cohesive_energy_eV_per_atom": 4.35, "band_gap_eV": 0.0, "states_at_fermi_level_per_eV_per_atom": 0.48, "unenhanced_sommerfeld_coefficient_mJ_per_K2_per_mol_of_atoms": 1.13, "density_g_per_cm3": 6.18, "volume_Å3_per_atom": 22.2, "magnetic_order": "none", "formation_energy_with_spin_orbit_eV_per_atom": -0.645, "band_gap_with_spin_orbit_eV": 0.0, "states_at_fermi_level_with_spin_orbit_per_eV_per_atom": 0.48, "dimensions_of_bonding": 3, "is_polar": true, "nearest_neighbours_Å": {"Pt–Al": 2.57, "Ba–Al": 3.37}, "neighbours": {"Ba": "12 Al (4 at 3.37, 4 at 3.53 and 4 at 3.59 Å) and 4 Pt at 3.50 Å", "Pt": "5 Al (4 at 2.57 and 1 at 2.60 Å) and 4 Ba at 3.50 Å", "Al1": "1 Pt at 2.60 Å, 4 Al at 2.80 Å and 4 Ba at 3.37 Å", "Al2": "2 Pt at 2.57 Å, 6 Al (2 at 2.80 and 4 at 3.17 Å) and 4 Ba (2 at 3.53 and 2 at 3.59 Å) [distorted cuboctahedron]"}, "lowest_mixture_of_other_formulas": [{"formula": "BaPt2Al5", "space_group": "Immm", "share_of_atoms": 0.659, "formation_energy_eV_per_atom": -0.866, "structure_is_from": "OQMD"}, {"formula": "Ba7Al10", "space_group": "R-3m", "share_of_atoms": 0.2, "formation_energy_eV_per_atom": -0.299, "structure_is_from": "the Materials Project"}, {"formula": "BaPtAl2", "space_group": "Cmcm", "share_of_atoms": 0.141, "formation_energy_eV_per_atom": -0.858, "structure_is_by_analogy": true}], "energy_above_that_mixture_meV_per_atom": 98}, "notes_on_the_results": {"notes": ["No moments survive from a start with parallel spins."]}, "run_times": {"relaxation_and_ground_state": ["The learned potential PET-MAD, first guess at the structure, which DFT may not use (5 atoms): 10 s on 4 vCPUs (Intel Xeon).", "r²SCAN single point, 4 runs (5 atoms): from 5 s (288 k-points, light settings) to 17 s (288 k-points, spin-polarised, light settings) on 4 vCPUs (Intel Xeon), summing to 42 s.", "r²SCAN relaxation (5 atoms, 400 k-points, 5 steps): 15 s on 4 vCPUs (Intel Xeon).", "r²SCAN single point with band energies (5 atoms, 400 k-points, bands at 184 k-points): 19 s on 4 vCPUs (Intel Xeon).", "r²SCAN single point with density of states (5 atoms, 243 k-points, 1,944-point k-mesh for the density of states): 23 s on 4 vCPUs (Intel Xeon).", "r²SCAN+SOC single point with density of states (5 atoms, 243 k-points, 1,944-point k-mesh for the density of states): 22 s on 16 vCPUs (Intel Xeon).", "Together these used 13 vCPU-minutes."]}}